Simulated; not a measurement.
{"formula": "GeSi", "space_group": "F-43m", "property": "a dopant's or impurity's charge states, levels and formation energy", "of": {"defect": "K on Ge's site"}, "series": ["Guests on Ge's site in GeSi (F-43m)", "K on Ge's site in different crystals"], "results": {"r²SCAN": {"method": {"name": "r²SCAN supercell at one k-point, searched from several starting structures in PBEsol, corrected for its size, and set against HSE06's band edges, with the energies of the states that are stable or nearly so from a larger supercell of 128 atoms at four k-points", "program": "VASP 6.6.1 for the supercells and the alignment of the band edges, and our DFT code for the host's permittivities, gap in HSE06 and competing phases, with our own scripts for the search, the relaxations and the size correction", "known_error": "As it's run here, against 16 measured levels of s and p elements on a site (12 in Si or Ge), this method was 0.09 eV off on average, or 7% of the gap (34% at worst), where guessing mid-gap is 31% off. That passed our mark. It gave no value for 2 more. The tests of the method as it's run here weren't blind: the calculation, and our rules for which values count, were refined after results on those cases had been seen, though nothing was fitted to them. Formation energies were checked only for 8 interstitial 3d metals in Si, and were 0.43 eV (16%) from measured ones on average, and mostly too low.", "formation_energies": "They are VASP's, all raised by 0.01 eV, which is our DFT code's difference from it on single points at a charge of 0, each with its own elements. That is because VASP's PAW files here are lighter."}, "values": {"host_band_gap_in_HSE06_eV": 1.09, "stable_charges": [1, 0, -1], "further_charges_may_be_stable": true, "transition_levels": [{"charges": "+1/0", "above_valence_band_eV": 0.07, "below_conduction_band_eV": 1.03}, {"charges": "0/-1", "above_valence_band_eV": 0.74, "below_conduction_band_eV": 0.35}], "formation_energy_with_fermi_level_at_valence_band_top_eV": {"+1": 5.07, "0": 5.14, "-1": 5.88}, "formation_energy_with_fermi_level_in_mid_gap_eV": 5.14, "growth_for_these_energies": {"favours_the_defect": "most", "chemical_potentials_from_elements_at_0_K_eV": {"K": -0.58, "Ge": 0.0}, "in_equilibrium_with": ["the phases into which the crystal would decompose, in its place", "elemental Ge", "solid KGe from the Materials Project"]}, "unpaired_electrons": {"+1": 0, "0": 1, "-1": 0}}, "bader_charges": {"method": "Bader's partition of r²SCAN's density in our DFT code, on VASP's structures and spins, in units of e. They are usually much smaller than formal charges.", "by_the_cell's_charge": {"+1": {"guest": 0.72, "atom_that_it_replaces": -0.34, "nearest_neighbours": [{"element": "Ge", "count": 5, "mean_charge": -0.4, "in_the_perfect_crystal": -0.34}, {"element": "Si", "count": 4, "mean_charge": 0.15, "in_the_perfect_crystal": 0.34}]}, "0": {"guest": 0.68, "atom_that_it_replaces": -0.34, "nearest_neighbours": [{"element": "Ge", "count": 4, "mean_charge": -0.39, "in_the_perfect_crystal": -0.34}, {"element": "Si", "count": 6, "mean_charge": 0.18, "in_the_perfect_crystal": 0.34}]}, "−1": {"guest": 0.66, "atom_that_it_replaces": -0.34, "nearest_neighbours": [{"element": "Ge", "count": 4, "mean_charge": -0.41, "in_the_perfect_crystal": -0.34}, {"element": "Si", "count": 6, "mean_charge": 0.17, "in_the_perfect_crystal": 0.34}]}, "−2": {"guest": 0.65, "atom_that_it_replaces": -0.34, "nearest_neighbours": [{"element": "Ge", "count": 2, "mean_charge": -0.47, "in_the_perfect_crystal": -0.34}, {"element": "Si", "count": 4, "mean_charge": 0.11, "in_the_perfect_crystal": 0.34}]}}}, "second_code": {"method": "Our DFT code repeated the stable states in r²SCAN as single points on VASP's structures and spins, with its own PAW files and its own energies of the elements. It then searched each for a lower electronic state, with the spin free and the atoms held. The structures, the band edges, any change in a larger supercell and any hydrogen-like estimate are taken from the first calculation, so those aren't checked.", "levels_above_valence_band": {"(+1/0)": {"VASP_eV": 0.07, "dft_eV": 0.1, "difference_as_percent_of_the_gap": 2.8}, "(0/−1)": {"VASP_eV": 0.74, "dft_eV": 0.74, "difference_as_percent_of_the_gap": 0.2}}, "formation_energy_from_the_elements_in_mid_gap": {"VASP_eV": 4.55, "dft_eV": 4.56, "difference_as_percent": 0.3}, "search_by_charge": {"+1": "It found no state more than 0.05 eV lower.", "0": "It found no state more than 0.05 eV lower.", "−1": "It found no state more than 0.05 eV lower.", "−2": "It found no state more than 0.05 eV lower."}}, "g0w0": {"method": "Our DFT code ran G₀W₀ from r²SCAN, without spin–orbit coupling, on the host's own cell, with a k-mesh of 4×4×4, and on the defect's closed shells, with the supercell's 54 sites and one k-point. A closed shell's quasiparticle gives the level with the atoms held, and our own code corrects that for the cell's size, taking its charge as a point. VASP's energy of the relaxation that follows is added where an electron leaves, and subtracted where one arrives. A level that takes several electrons at once is the mean of its steps. These levels weren't converged in the cell's size or checked against measurements, and a d or f level can depend strongly on the functional from which G₀W₀ starts.", "host's_gap_eV": 1.18, "levels": {"(+1/0)": {"r²SCAN's_level_as_percent_of_HSE06's_gap": 6, "G₀W₀'s_level_above_its_valence_band_eV": 0.12, "as_percent_of_its_gap": 10, "steps": [{"from_charge": 1, "to_charge": 0, "G₀W₀'s_level_with_the_atoms_held_eV": 0.57, "r²SCAN's_relaxation_energy_eV": 0.26, "doubt": "Relaxed from its copy nearest the initial structure, the final state lies 0.08 eV higher in this supercell, so the relaxation energy is unsure by at least that difference.", "change_in_a_larger_supercell_eV": -0.2}]}, "(0/−1)": {"r²SCAN's_level_as_percent_of_HSE06's_gap": 68, "G₀W₀'s_level_above_its_valence_band_eV": 0.81, "as_percent_of_its_gap": 69, "steps": [{"from_charge": -1, "to_charge": 0, "G₀W₀'s_level_with_the_atoms_held_eV": 0.42, "r²SCAN's_relaxation_energy_eV": 0.1, "change_in_a_larger_supercell_eV": 0.3}]}}}}, "HSE06": {"method": {"name": "HSE06 supercell at one k-point, with the atoms relaxed from where r²SCAN left them after a search in PBEsol, and corrected for its size, with r²SCAN's changes of energy in a larger supercell of 128 atoms at four k-points", "program": "Our DFT code, after the semilocal runs in VASP 6.6.1, with our own scripts for the search, the relaxations and the size correction", "known_error": "As it's run here, against 18 measured levels of s and p elements on a site (13 in Si or Ge), this method was 0.08 eV off on average, or 9% of the gap (36% at worst), and mostly too high, where guessing mid-gap is 32% off. That passed our mark. The tests of the method as it's run here weren't blind: the calculation, and our rules for which values count, were refined after results on those cases had been seen, though nothing was fitted to them."}, "values": {"host_band_gap_eV": 1.09, "stable_charges": [1, 0, -1], "further_charges_may_be_stable": true, "transition_levels": [{"charges": "+1/0", "above_valence_band_eV": 0.0, "below_conduction_band_eV": 1.09}, {"charges": "0/-1", "above_valence_band_eV": 0.7, "below_conduction_band_eV": 0.39}], "capture_of_a_carrier": {"charge_before": -1, "captures": "hole", "zero_phonon_line_eV": 0.7, "relaxation_energy_eV": 0.12, "mean_phonon_energy_meV": 33, "huang_rhys_factor": 3.6, "classical_barrier_to_nonradiative_capture_eV": 0.73, "emission_peak_if_radiative_eV": 0.58, "emission_width_at_300_K_eV": 0.19}}}, "DD-RSH-CAM": {"method": {"name": "DD-RSH-CAM supercell at one k-point, with the atoms relaxed from where r²SCAN left them after a search in PBEsol, and corrected for its size, with r²SCAN's changes of energy in a larger supercell of 128 atoms at four k-points", "program": "Our DFT code, after the semilocal runs in VASP 6.6.1, with our own scripts for the search, the relaxations and the size correction", "known_error": "As it's run here, against 16 measured levels of s and p elements on a site (13 in Si or Ge), this method was 0.10 eV off on average, or 10% of the gap (42% at worst), and mostly too high, where guessing mid-gap is 31% off. That passed our mark. It gave no value for 2 more. The tests of the method as it's run here weren't blind: the calculation, and our rules for which values count, were refined after results on those cases had been seen, though nothing was fitted to them."}, "values": {"host_band_gap_eV": 1.01, "stable_charges": [0, -1], "further_charges_may_be_stable": true, "transition_levels": [{"charges": "0/-1", "above_valence_band_eV": 0.65, "below_conduction_band_eV": 0.36}]}}}, "formation_energy_from_the_elements_in_mid_gap": {"about": "The guest comes from its element at 0 K, and any atom that it replaces returns to its own, so no compound limits their chemical potentials. The Fermi level is in the middle of HSE06's gap, and each method has its own lowest charge there. The elements have r²SCAN's structures and magnetic orders in each method, but for weak moments and moves worth under 0.05 eV, and any change that r²SCAN found in a larger supercell is added in each. Unless it's noted otherwise, the r²SCAN and rev-vdW-DF2 values are VASP's, shifted by our DFT code's difference from it on single points in r²SCAN. The HSE06 value comes from the same code and supercells as its levels, with no dispersion forces. The rev-vdW-DF2 value comes from single points in VASP on r²SCAN's structures and spins, at each charge within 0.5 eV of the lowest in r²SCAN. HSE06's and rev-vdW-DF2's formation energies haven't been checked against measurements.", "r²SCAN": {"program": "VASP, shifted towards our DFT code", "charge": 0, "energy_eV": 4.56}, "HSE06": {"program": "our DFT code", "charge": 0, "energy_eV": 4.93, "by_charge_with_fermi_level_at_valence_band_top_eV": {"+1": 4.92, "0": 4.93, "−1": 5.63}}, "rev-vdW-DF2": {"program": "VASP, shifted towards our DFT code", "charge": 0, "energy_eV": 3.87}, "agreement": {"on_the_sign": "they agree", "spread_eV": 1.06, "spread_as_percent_of_the_mean_size": 24}}, "explaining_quantities": {"about": "These are for the first supercell, and the charges that came out stable, except those whose energy is only an estimate. Each functional relaxes from the last one's structure, and stops once it's predicted to gain under 8 meV more (16 in r²SCAN, after its first step), so distances may be a few hundredths of an Å off its own minimum, or still the last one's. One k-point can split bonds that should be equal, by as much as 6% for a soft centre in a narrow gap, and so a splitting of that size doesn't show a real distortion. A guest's move off its site may be false too. Orbitals are Kohn–Sham ones at the supercell's one k-point, which misses the band edges, and count from that functional's own valence-band top with no correction for the cell's charge, so they aren't transition levels. The nearest atoms needn't all be bonded.", "host_band_edges_on_r²SCAN's_structure_with_the_mean_potentials_aligned": {"r²SCAN": {"valence_band_top_eV": 0.0, "conduction_band_bottom_eV": 0.78}, "HSE06": {"valence_band_top_eV": -0.21, "conduction_band_bottom_eV": 0.89}}, "host_static_permittivity_in_r²SCAN_principal_values": [13.0, 13.0, 13.0], "r²SCAN": {"moments_and_shares": "within VASP's atomic spheres", "nearest_atoms_of_the_replaced_atom_Å": {"Si": [2.4, 2.4, 2.41, 2.4]}, "by_charge": {"+1": {"nearest_atoms_Å": {"Si": [2.99, 3.03, 3.09, 3.16, 3.68], "Ge": [3.1, 3.44, 3.48, 3.57, 3.59]}, "guest_off_its_site_Å": 1.08, "largest_move_of_a_host_atom_Å": 1.41, "the_cell's_moment_μB": 0, "highest_filled_orbital": {"eV": -0.15, "percent_on_the_guest": 4}, "lowest_empty_orbital": {"eV": 0.45, "percent_on_the_guest": 5}}, "0": {"nearest_atoms_Å": {"Si": [2.78, 2.84, 3.08, 3.09, 3.37, 3.39], "Ge": [3.14, 3.16, 3.35, 3.37]}, "guest_off_its_site_Å": 1.37, "largest_move_of_a_host_atom_Å": 1.26, "the_cell's_moment_μB": 1, "moment_on_the_guest_μB": 0.01, "highest_filled_orbital": {"eV": -0.11, "percent_on_the_guest": 4}, "lowest_empty_orbital": {"eV": 0.26, "percent_on_the_guest": 4}}, "-1": {"nearest_atoms_Å": {"Si": [2.78, 2.83, 3.03, 3.04, 3.34, 3.38], "Ge": [3.1, 3.13, 3.35, 3.38]}, "guest_off_its_site_Å": 1.4, "largest_move_of_a_host_atom_Å": 1.28, "the_cell's_moment_μB": 0, "highest_filled_orbital": {"eV": 0.03, "percent_on_the_guest": 4}, "lowest_empty_orbital": {"eV": 0.83, "percent_on_the_guest": 5}}, "-2": {"is_settled": false, "nearest_atoms_Å": {"Si": [2.77, 2.82, 3.0, 3.0, 3.44, 3.45], "Ge": [3.08, 3.09, 3.44, 3.45]}, "guest_off_its_site_Å": 1.38, "largest_move_of_a_host_atom_Å": 1.42, "the_cell's_moment_μB": 1, "moment_on_the_guest_μB": 0.03, "highest_filled_orbital": {"eV": 0.59, "percent_on_the_guest": 5}, "lowest_empty_orbital": {"eV": 0.94, "percent_on_the_guest": 6}}}}, "HSE06": {"moments_and_shares": "Hirshfeld's and Voronoi's, in our DFT code", "nearest_atoms_of_the_replaced_atom_Å": {"Si": [2.4, 2.4, 2.41, 2.4]}, "by_charge": {"+1": {"nearest_atoms_Å": {"Si": [3.0, 3.07, 3.07, 3.13], "Ge": [3.14, 3.51, 3.54, 3.56, 3.57]}, "guest_off_its_site_Å": 1.0, "largest_move_of_a_host_atom_Å": 1.37, "the_cell's_moment_μB": 0, "highest_filled_orbital": {"eV": -0.05, "percent_on_the_guest": 3}, "lowest_empty_orbital": {"eV": 0.77, "percent_on_the_guest": 5}}, "0": {"nearest_atoms_Å": {"Si": [2.79, 2.84, 3.07, 3.08, 3.37, 3.39], "Ge": [3.15, 3.17, 3.35, 3.37]}, "guest_off_its_site_Å": 1.36, "largest_move_of_a_host_atom_Å": 1.25, "the_cell's_moment_μB": 1, "moment_on_the_guest_μB": 0.04, "highest_filled_orbital": {"eV": -0.05, "percent_on_the_guest": 3}, "lowest_empty_orbital": {"eV": 0.55, "percent_on_the_guest": 4}}, "-1": {"nearest_atoms_Å": {"Si": [2.77, 2.83, 3.01, 3.02, 3.34, 3.37], "Ge": [3.11, 3.14, 3.34, 3.38]}, "guest_off_its_site_Å": 1.38, "largest_move_of_a_host_atom_Å": 1.28, "the_cell's_moment_μB": 0, "highest_filled_orbital": {"eV": 0.04, "percent_on_the_guest": 4}, "lowest_empty_orbital": {"eV": 1.17, "percent_on_the_guest": 3}}, "-2": {"is_settled": false, "nearest_atoms_Å": {"Si": [2.77, 2.82, 2.98, 2.99, 3.45, 3.46], "Ge": [3.09, 3.1, 3.44, 3.45]}, "guest_off_its_site_Å": 1.36, "largest_move_of_a_host_atom_Å": 1.41, "the_cell's_moment_μB": 1, "moment_on_the_guest_μB": 0.05, "highest_filled_orbital": {"eV": 0.62, "percent_on_the_guest": 3}, "lowest_empty_orbital": {"eV": 1.24, "percent_on_the_guest": 4}}}}, "DD-RSH-CAM": {"moments_and_shares": "Hirshfeld's and Voronoi's, in our DFT code", "nearest_atoms_of_the_replaced_atom_Å": {"Si": [2.4, 2.4, 2.41, 2.4]}, "by_charge": {"0": {"nearest_atoms_Å": {"Si": [2.79, 2.83, 3.05, 3.06, 3.35, 3.38], "Ge": [3.15, 3.16, 3.35, 3.37]}, "guest_off_its_site_Å": 1.37, "largest_move_of_a_host_atom_Å": 1.25, "the_cell's_moment_μB": 1, "moment_on_the_guest_μB": 0.04, "highest_filled_orbital": {"eV": -0.1, "percent_on_the_guest": 3}, "lowest_empty_orbital": {"eV": 0.48, "percent_on_the_guest": 4}}, "-1": {"nearest_atoms_Å": {"Si": [2.77, 2.83, 3.0, 3.01, 3.32, 3.36], "Ge": [3.11, 3.13, 3.34, 3.37]}, "guest_off_its_site_Å": 1.4, "largest_move_of_a_host_atom_Å": 1.29, "the_cell's_moment_μB": 0, "highest_filled_orbital": {"eV": -0.02, "percent_on_the_guest": 4}, "lowest_empty_orbital": {"eV": 1.14, "percent_on_the_guest": 3}}, "-2": {"is_settled": false, "nearest_atoms_Å": {"Si": [2.77, 2.81, 2.97, 2.97, 3.43, 3.44], "Ge": [3.08, 3.09, 3.43, 3.44]}, "guest_off_its_site_Å": 1.38, "largest_move_of_a_host_atom_Å": 1.42, "the_cell's_moment_μB": 1, "moment_on_the_guest_μB": 0.05, "highest_filled_orbital": {"eV": 0.59, "percent_on_the_guest": 3}, "lowest_empty_orbital": {"eV": 1.18, "percent_on_the_guest": 4}}}}}, "structure": {"host": {"relaxed_in": "r²SCAN", "relaxed_by": "our DFT code", "cell": {"a": 5.547}, "sites": [["Ge", "4a", 0, 0, 0], ["Si", "4c", 0.25, 0.25, 0.25]], "starting_structure": "a calculated one from the Materials Project"}, "defect_in_r²SCAN": {"supercell_vectors_Å": [[-8.32, 0.0, 8.32], [0.0, 8.32, 8.32], [-8.32, 8.32, 0.0]], "the_16_nearest_atoms_from_the_guest_by_charge_Å": {"+1": [["Si", -1.34, 2.21, -1.5], ["Si", -0.71, -1.76, 2.36], ["Si", 2.5, -1.63, -0.8], ["Ge", -2.1, 0.03, -2.28], ["Si", 2.16, 1.26, 1.93], ["Ge", -1.93, 2.75, 0.76], ["Ge", -1.95, -2.81, 0.62], ["Ge", 0.92, 2.74, -2.1], ["Ge", 0.84, -2.77, -2.11], ["Si", -3.33, -1.37, -0.75], ["Si", -0.55, -1.36, -3.5], ["Ge", -1.91, -0.03, 3.47], ["Si", -3.31, 1.31, 2.06], ["Ge", 3.67, -0.02, -2.1], ["Si", -0.51, -4.19, -0.72], ["Si", 2.25, 1.33, -3.49]], "0": [["Si", 1.98, -0.12, -1.95], ["Si", -1.94, -0.62, 1.97], ["Si", -0.86, 2.68, -1.26], ["Si", 1.29, 2.67, 0.88], ["Ge", -2.72, -1.56, -0.14], ["Ge", 0.17, -1.55, 2.74], ["Ge", 0.27, -1.43, -3.01], ["Si", -1.14, -2.77, -1.54], ["Ge", 3.04, -1.44, -0.23], ["Si", 1.57, -2.77, 1.17], ["Ge", -2.48, 1.59, 2.51], ["Ge", -2.41, 1.43, -2.82], ["Ge", 2.85, 1.43, 2.44], ["Si", -3.89, -0.01, -1.57], ["Ge", 0.22, -4.22, -0.19], ["Si", 1.59, -0.01, 3.92]], "-1": [["Si", 1.99, -0.05, -1.93], ["Si", -1.93, -0.6, 1.98], ["Si", -0.83, 2.61, -1.3], ["Si", 1.34, 2.58, 0.88], ["Ge", -2.69, -1.53, -0.16], ["Ge", 0.21, -1.52, 2.73], ["Si", -1.11, -2.74, -1.56], ["Ge", 0.3, -1.4, -3.02], ["Si", 1.61, -2.73, 1.16], ["Ge", 3.07, -1.4, -0.24], ["Ge", -2.46, 1.62, 2.51], ["Ge", -2.39, 1.47, -2.85], ["Ge", 2.91, 1.48, 2.45], ["Si", -3.86, 0.02, -1.59], ["Ge", 0.25, -4.18, -0.2], ["Si", 1.64, 0.02, 3.91]], "-2, not settled": [["Si", 1.97, 0.0, -1.95], ["Si", -1.9, -0.82, 1.91], ["Si", -0.74, 2.55, -1.39], ["Si", 1.41, 2.54, 0.77], ["Ge", -2.6, -1.62, -0.28], ["Ge", 0.3, -1.61, 2.62], ["Ge", 0.39, -1.44, -3.1], ["Si", -1.03, -2.81, -1.69], ["Ge", 3.12, -1.43, -0.36], ["Si", 1.71, -2.81, 1.06], ["Ge", -2.35, 1.47, 2.38], ["Ge", -2.32, 1.42, -2.95], ["Ge", 2.97, 1.42, 2.34], ["Si", -3.78, -0.06, -1.69], ["Si", 1.71, -0.05, 3.8], ["Ge", 0.33, -4.25, -0.31]]}}}, "notes": {"on all the methods": ["Charges from +1 to −3 were calculated, in a supercell of 54 atoms whose images lie 11.8 Å apart. There, at one mean-value k-point, away from Γ, VASP relaxed 78 defect structures with PBEsol, and then, with r²SCAN, the best at each charge that the defect held. A relaxation stops, often at its first step in the second functional, once it is predicted to gain under 4 meV more in the first or 8 meV in the second (16 after its first step), and that gain is counted. One that runs out of steps may have up to 50 meV left. The size correction (after Kumagai and Oba) uses a static permittivity of 13.0. Of the structures in PBEsol, 48 began from random distortions, at charges of +1, 0, −1 and −2. Where PBEsol left other forms near the best there, the lowest few were relaxed in r²SCAN too. Last, three in PBEsol began from the best structure of a nearby charge. That stage, with its finds carried to nearby charges, lowered the first supercell's own state by 0.06 eV at 0. Since the first supercell's size can decide between close structures, eight more of them, at charges of +1, 0, −1 and −2, were relaxed in r²SCAN in a larger one too. No clearly lower state came of that.", "At a charge of +1, 0 and −1 the larger supercell changed the energy by far more than is usual, so the two cells may have relaxed to different structures, and the energies and levels there are less sure. The capture's numbers may then be far off, since its energy includes that change, and its relaxation is the first cell's.", "Only the nearest neighbours are listed, so longer bonds may be left out.", "Every value leaves out spin–orbit coupling, which in r²SCAN narrows the host's gap by 0.06 eV (7%).", "The host was relaxed with its symmetry kept. On a coarser k-mesh that both codes took, VASP's gap with the supercell's PAW files differs from our DFT code's in HSE06 by +0.009 eV (+0.9%), and in DD-RSH-CAM by +0.058 eV (+5.8%). The conduction-band bottom is set by our DFT code's gap, so depths below it from VASP's cells would change by as much against VASP's own.", "DD-RSH-CAM's share of exact exchange comes from the electronic permittivity in r²SCAN, and wasn't made self-consistent. Fitted to the screening in the random-phase approximation on r²SCAN's bands, its inverse range is 1.22 Å⁻¹.", "The search can still miss a lower structure. In 91 settled defects of a random sample, twelve further random starting structures at each charge that they held lowered the least energy at some Fermi level by over 0.1 eV in 11, in r²SCAN's first supercell. The median of those falls was 0.4 eV (17% of the gap), and the largest 1.9 eV. Counting unstable charges too, 27 of 424 states fell by over 0.1 eV. This record's values include no such further random structures.", "At a charge of 0, the stage with random starts replaced the search's earlier state, for a gain of under 0.5 eV. That earlier state may not have gone on to any larger supercell or hybrid, where it could be the lower. ", "To scale any error here, 0.1 eV is 9.1% of this crystal's gap in HSE06. The tests and other runs of ours that the methods' notes cite mostly used earlier builds of the programs."], "on r²SCAN": ["Aligned by the mean electrostatic potential, HSE06's valence-band top lies 0.21 eV below r²SCAN's, and its conduction-band bottom 0.11 eV above r²SCAN's, whose gap is 0.78 eV with the supercell's settings. Unless it is said below, a deep level stays put while those edges move, so its depth changes by that edge's shift.", "With r²SCAN, VASP also relaxed the states that are stable or nearly so in a larger supercell, of 128 atoms whose images lie 15.7 Å apart, and corrected them likewise. That changed their energies by +0.65 eV at +1, +0.46 eV at 0, +0.75 eV at −1 and +0.50 eV at −2. In that cell they and the perfect crystal were last relaxed with four k-points in place of one, which by itself changed their energies by up to 0.22 eV. The results include those changes, while the structures and the relaxation that follows a capture are the first cell's. Any other charge takes the change of the nearest one that was repeated. Counting from the valence-band top, the first cell alone gave (+1/0) at 0.26 eV; (0/−1) at 0.45 eV. Not all of that is settled. A still larger cell might move (+1/0), (0/−1), (−1/−2) and the formation energy by up to as much again, either way.", "At a charge of −2, with one unpaired electron and 37% of the atoms' spin on one Si and one Ge, it has 4 Si at 2.77 to 3.00 Å and 2 Ge at 3.08 Å, where Ge had 4 Si at 2.40 Å, and lies 1.4 Å off the site, and one Si atom has moved 1.4 Å away from the defect's site. At a charge of −1, it has 6 Si at 2.78 to 3.38 Å and 4 Ge at 3.10 to 3.38 Å, where Ge had 4 Si at 2.40 Å, and lies 1.4 Å off the site, and one Si atom has moved 1.3 Å away from the defect's site. At a charge of 0, with one unpaired electron and 37% of the atoms' spin on two Si, it has 6 Si at 2.78 to 3.39 Å and 4 Ge at 3.14 to 3.37 Å, where Ge had 4 Si at 2.40 Å, and lies 1.4 Å off the site, and one Si atom has moved 1.3 Å away from the defect's site. At a charge of +1, it has 4 Si at 2.99 to 3.16 Å and 5 Ge at 3.10 to 3.59 Å, where Ge had 4 Si at 2.40 Å, and lies 1.1 Å off the site, and one Si atom has moved 1.4 Å away from the defect's site.", "At a charge of −3 it or the atoms near it can rearrange, but the best such structure that was found misses being stable by 0.34 eV where it comes nearest: it has 6 Si at 3.04 to 3.49 Å and 4 Ge at 3.22 Å, where Ge had 4 Si at 2.40 Å, and lies 1.3 Å off the site, and 2 Si atoms have moved 1.3 Å away from the defect's site.", "These energies put the crystal 14 meV per atom above its competing phases of other formulas, which is within the functional's error, so it is taken as level with them, which narrows the chemical potentials' range or fixes them.", "At a charge of −1 the defect can capture a hole from the valence-band top, which frees 0.74 eV. The atoms then move, by 1.5 amu^½ Å in mass-weighted distance, and give 0.10 eV to phonons, so the emission peaks at 0.64 eV. By the forces that set off that motion, the phonons' mean energy is 32 meV, and so the Huang–Rhys factor is 3.1. That makes the band 0.13 eV wide at half its height in the cold, and 0.18 eV at 300 K. The two states' parabolas cross 1.0 eV up, which is the classical barrier to capture without light. Any error in HSE06's gap passes into these energies. Stiff modes rule the phonons' mean energy, so the Huang–Rhys factor is a lower bound. In our tests of an earlier version of this method in GaN, emission peaks were 0.15 to 0.9 eV too low, or 4 to 26% of its gap. This capture's relaxation rests on one k-point in the first supercell, and has no usable check on more. ", "At a charge of −2 the last electron lies on the host, is repelled by the defect, and is bound by less than the conduction-band bottom moves from r²SCAN to HSE06, so that charge isn't counted. Whether a charge more negative than −1 is stable isn't known, since that turns on an energy that this method can't give.", "These numbers aren't settled, and are only for information. With the Fermi level at the valence-band top, the formation energy came out at 6.88 eV at a charge of −2 and 8.31 eV at −3. Counted from the valence-band top, the runs put the level (−1/−2) at 1.00 eV.", "The supercell's shape and volume were held, and the strain around this K reaches its images, so the formation energies may be too high or too low.", "The level (+1/0) lies inside r²SCAN's own valence band, and would leave the gap if it moved with that edge to HSE06's. The level (+1/0) lies so near the valence-band top that the charge +1 may not be stable.", "The chemical potentials rest on energies at 0 K in r²SCAN, by our DFT code, of the elements, the host and any competing phases, each relaxed within its symmetry and searched for lower magnetic states in small cells. Those phases were picked from lists of known and predicted crystals by earlier calculations and learned potentials' estimates, so one may have been missed. Unmeasured cells that seem to be only the host with a little of the guest weren't counted."], "on HSE06": ["Our DFT code then relaxed the perfect cell and six of the defect's structures in HSE06, on the same lattice. The perfect cell's atoms hardly moved. The valence-band top is the perfect cell's highest level, moved by HSE06's step from its k-point to the true top, and the gap of 1.1 eV is HSE06's by our DFT code.", "A charge of −2 isn't counted, since in r²SCAN the last carrier at −2 lies on the host, and is repelled by the defect.", "At each structure's end our DFT code searched for a lower electronic state, with the net spin free. The atoms were held in that search, so it can miss a state that is lower only once they have moved. For the states that count it found none more than 0.03 eV lower.", "With r²SCAN, VASP also relaxed the states that are stable or nearly so in a larger supercell, of 128 atoms whose images lie 15.7 Å apart, and corrected them likewise. That changed their energies by +0.65 eV at +1, +0.46 eV at 0, +0.75 eV at −1 and +0.50 eV at −2. In that cell they and the perfect crystal were last relaxed with four k-points in place of one, which by itself changed their energies by up to 0.22 eV. HSE06 wasn't run in that cell, and its energies at those charges are given the same changes. A still larger cell might move a level by up to as much again, either way. Any other charge takes the change of the nearest one that was repeated.", "As the Fermi level rises through the gap, the defect's charge seems to go from +1 to 0, then −1, then −2. (+1/0) lies 0.00 eV above the valence-band top and 1.09 eV below the conduction-band bottom. (0/−1) lies 0.70 eV above the valence-band top and 0.39 eV below the conduction-band bottom. (−1/−2) isn't settled, and came out 0.97 eV above the valence-band top and 0.12 eV below the conduction-band bottom.", "Counting from the valence-band top, the study from r²SCAN's energies, in the same gap, has (+1/0) at 0.07 eV; (0/−1) at 0.74 eV; (−1/−2) at 1.00 eV. Not all of that study's levels are settled.", "At a charge of −2, with one unpaired electron, it has 4 Si at 2.77 to 2.99 Å and 2 Ge at 3.09 Å, where Ge had 4 Si at 2.40 Å, and lies 1.4 Å off the site, and one Si atom has moved 1.4 Å away from the defect's site. At a charge of −1, it has 6 Si at 2.77 to 3.37 Å and 4 Ge at 3.11 to 3.38 Å, where Ge had 4 Si at 2.40 Å, and lies 1.4 Å off the site, and one Si atom has moved 1.3 Å away from the defect's site. At a charge of 0, with one unpaired electron and 34% of the atoms' spin on two Si, it has 6 Si at 2.79 to 3.39 Å and 4 Ge at 3.15 to 3.37 Å, where Ge had 4 Si at 2.40 Å, and lies 1.4 Å off the site, and one Si atom has moved 1.3 Å away from the defect's site. At a charge of +1, it has 4 Si at 3.00 to 3.13 Å and 5 Ge at 3.14 to 3.57 Å, where Ge had 4 Si at 2.40 Å, and lies 1.0 Å off the site, and one Si atom has moved 1.4 Å away from the defect's site.", "At a charge of −3 it can rearrange, but the best such structure that was found misses being stable by 0.27 eV where it comes nearest: it has 6 Si at 3.03 to 3.49 Å and 4 Ge at 3.22 Å, where Ge had 4 Si at 2.40 Å, and lies 1.3 Å off the site, and 2 Si atoms have moved 1.3 Å away from the defect's site.", "The defect's own relaxation in HSE06 gained 0.03 eV at +1, 0.01 eV at 0, 0.01 eV at −1, 0.01 eV at −2 and 0.01 eV at −3.", "At a charge of −1 the defect can capture a hole from the valence-band top, which frees 0.70 eV. The atoms then move, by 1.6 amu^½ Å in mass-weighted distance, and give 0.12 eV to phonons, so the emission peaks at 0.58 eV. By the forces that set off that motion, the phonons' mean energy is 33 meV, and so the Huang–Rhys factor is 3.6. That makes the band 0.14 eV wide at half its height in the cold, and 0.19 eV at 300 K. The two states' parabolas cross 0.73 eV up, which is the classical barrier to capture without light. Any error in HSE06's gap passes into these energies. Stiff modes rule the phonons' mean energy, so the Huang–Rhys factor is a lower bound. This hybrid's light, as it's calculated here, wasn't checked against measurement. This capture's relaxation rests on one k-point in the first supercell, and has no usable check on more. ", "That near the conduction-band bottom, and at so high a charge, (−1/−2) may not lie in the gap at all, given the error of the correction for the cell's size.", "The level (+1/0) lies so near the valence-band top that the charge +1 may not be stable."], "on DD-RSH-CAM": ["Our DFT code then relaxed the perfect cell and six of the defect's structures in DD-RSH-CAM, on the same lattice. The perfect cell's atoms hardly moved. The valence-band top is the perfect cell's highest level, moved by DD-RSH-CAM's step from its k-point to the true top, and the gap of 1.0 eV is DD-RSH-CAM's by our DFT code. DD-RSH-CAM's share of exact exchange falls from 100% at short range to 8% at long range, which is the inverse of the crystal's electronic permittivity, and is half way between at 0.4 Å.", "A charge of −2 isn't counted, since in r²SCAN the last carrier at −2 lies on the host, and is repelled by the defect.", "At each structure's end our DFT code searched for a lower electronic state, with the net spin free. The atoms were held in that search, so it can miss a state that is lower only once they have moved. For the states that count it found none more than 0.03 eV lower.", "With r²SCAN, VASP also relaxed the states that are stable or nearly so in a larger supercell, of 128 atoms whose images lie 15.7 Å apart, and corrected them likewise. That changed their energies by +0.65 eV at +1, +0.46 eV at 0, +0.75 eV at −1 and +0.50 eV at −2. In that cell they and the perfect crystal were last relaxed with four k-points in place of one, which by itself changed their energies by up to 0.22 eV. DD-RSH-CAM wasn't run in that cell, and its energies at those charges are given the same changes. A still larger cell might move a level by up to as much again, either way. Any other charge takes the change of the nearest one that was repeated.", "As the Fermi level rises through the gap, the defect's charge seems to go from 0 to −1, then −2. (0/−1) lies 0.65 eV above the valence-band top and 0.36 eV below the conduction-band bottom. (−1/−2) isn't settled, and came out 0.94 eV above the valence-band top and 0.07 eV below the conduction-band bottom. No positive state was found to be stable in the gap (though the crossing (+1/0) lies only 0.06 eV inside the valence band).", "Counting from the valence-band top, the study from r²SCAN's energies, in HSE06's gap of 1.1 eV, has (+1/0) at 0.07 eV; (0/−1) at 0.74 eV; (−1/−2) at 1.00 eV. That puts (+1/0) 1.03 eV, (0/−1) 0.35 eV and (−1/−2) 0.10 eV below HSE06's conduction-band bottom. Not all of that study's levels are settled.", "At a charge of −2, with one unpaired electron, it has 4 Si at 2.77 to 2.97 Å and 2 Ge at 3.09 Å, where Ge had 4 Si at 2.40 Å, and lies 1.4 Å off the site, and one Si atom has moved 1.4 Å away from the defect's site. At a charge of −1, it has 6 Si at 2.77 to 3.36 Å and 4 Ge at 3.11 to 3.37 Å, where Ge had 4 Si at 2.40 Å, and lies 1.4 Å off the site, and one Si atom has moved 1.3 Å away from the defect's site. At a charge of 0, with one unpaired electron and 38% of the atoms' spin on three Si, it has 6 Si at 2.79 to 3.38 Å and 4 Ge at 3.15 to 3.37 Å, where Ge had 4 Si at 2.40 Å, and lies 1.4 Å off the site, and one Si atom has moved 1.3 Å away from the defect's site.", "At a charge of +1 it can rearrange, but the best such structure that was found misses being stable by 0.06 eV where it comes nearest: it has 4 Si at 3.00 to 3.13 Å and 5 Ge at 3.11 to 3.58 Å, where Ge had 4 Si at 2.40 Å, and lies 1.1 Å off the site, and one Si atom has moved 1.4 Å away from the defect's site.", "The defect's own relaxation in DD-RSH-CAM gained 0.02 eV at +1, 0.02 eV at 0, 0.02 eV at −1, 0.02 eV at −2 and 0.02 eV at −3.", "At a charge of −1 the defect can capture a hole from the valence-band top, which frees 0.65 eV. The atoms then move, by 1.6 amu^½ Å in mass-weighted distance, and give 0.12 eV to phonons, so the emission peaks at 0.52 eV. By the forces that set off that motion, the phonons' mean energy is 32 meV, and so the Huang–Rhys factor is 3.8. That makes the band 0.15 eV wide at half its height in the cold, and 0.20 eV at 300 K. The two states' parabolas cross 0.56 eV up, which is the classical barrier to capture without light. Any error in DD-RSH-CAM's gap passes into these energies. Stiff modes rule the phonons' mean energy, so the Huang–Rhys factor is a lower bound. This hybrid's light, as it's calculated here, wasn't checked against measurement. This capture's relaxation rests on one k-point in the first supercell, and has no usable check on more. ", "That near the conduction-band bottom, and at so high a charge, (−1/−2) may not lie in the gap at all, given the error of the correction for the cell's size."]}, "run_times": ["HSE06 single point, with a search for lower states, in our DFT code, 2 runs (54 atoms): 113 to 129 s each on 8 vCPUs (AMD EPYC).", "HSE06 relaxation, with a search for lower states, in our DFT code, 4 runs (54 atoms): 66 to 3,620 s each on 8 vCPUs (AMD EPYC, Intel Xeon).", "HSE06 band edges of the host in our DFT code (2 atoms): 5 s on 16 vCPUs (AMD EPYC).", "HSE06 relaxation, with a search for lower states, in our DFT code, 2 runs (54 atoms): 17 to 21 s each on one H200.", "HSE06 relaxation, with a search for lower states, in our DFT code (54 atoms): 15 s on one H100.", "DD-RSH-CAM single point, with a search for lower states, in our DFT code, 2 runs (54 atoms): 104 to 433 s each on 8 vCPUs (AMD EPYC, Intel Xeon).", "DD-RSH-CAM relaxation, with a search for lower states, in our DFT code, 4 runs (54 atoms): 64 to 576 s each on 8 vCPUs (AMD EPYC, Intel Xeon).", "DD-RSH-CAM band edges of the host in our DFT code (2 atoms): 7 s on 16 vCPUs (AMD EPYC).", "DD-RSH-CAM relaxation, with a search for lower states, in our DFT code, 3 runs (54 atoms): 18 to 19 s each on one H200.", "HSE06 single point of a reference in our DFT code, 2 runs (1 to 2 atoms): 9 to 16 s each on 8 vCPUs (AMD EPYC).", "r²SCAN single point, with a search for lower states, in our DFT code, 5 runs (54 atoms): 35 to 140 s each on 8 vCPUs (AMD EPYC, Intel Xeon).", "r²SCAN single point of a reference in our DFT code, 2 runs (1 to 2 atoms): 4 to 6 s each on 8 vCPUs (AMD EPYC).", "G₀W₀ of the host in our DFT code (2 atoms): 7 s on 16 vCPUs (AMD EPYC).", "G₀W₀ of a doped supercell in our DFT code, 2 runs (54 atoms): 69 to 72 s each on 16 vCPUs (AMD EPYC, Intel Xeon)."]}